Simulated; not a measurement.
{"formula": "CaCu10Ag", "space_group": "Pmmm", "property": "orbital make-up of the electronic states", "method": {"name": "r²SCAN, with Löwdin's projections of the states", "program": "our DFT code", "known_error": "In our tests on 61 crystals, our DFT code and VASP agreed within 0.05 eV on a centre and 1 point on a share nine times in ten, but another choice of orbitals often changes a share by 10 to 60% of itself, and typically moves a centre by 0.1 eV, or by 0.3 for an early metal's d and 0.7 for a metal's p."}, "notes": ["Our DFT code projects the states on free atoms' orbitals, made orthogonal by Löwdin's method, and our own script averages over energy, so counts and shares are approximate.", "A shell's centre is the mean energy of the middle 80% of its filled states, over all its element's atoms, and its marks are the means around their 10% and 90% points. Its count includes its share of the bonds, so a formally empty shell has one too.", "Energies are from the Fermi level, and states are counted down to −12 eV. A shell may have gaps between its marks, so its centre is a mean and needn't be a level. Weight in a distant band can pull a mark far out, and the centre too.", "Densities of states are of both spins, and are converged to about 5%, except beside narrow peaks and in dips. Those at the Fermi level are averaged over about 0.1 eV, so beside a steep edge they take in its tail.", "The empty d shell of Ca is projected on for the shares, and not for the counts.", "The d shell of Ca is wide enough to take in part of the neighbours' states, so its weight at the Fermi level can be too high."], "caution": "Some of these results are doubtful; see the notes after them.", "structure": {"cell": {"a": 4.033, "b": 4.897, "c": 8.526}, "sites": [["Ca", "1a", 0, 0, 0], ["Cu", "1d", 0.5, 0, 0.5], ["Cu", "1f", 0.5, 0.5, 0], ["Cu", "2q", 0, 0, 0.3438], ["Cu", "2r", 0, 0.5, 0.1826], ["Cu", "4v", 0.5, 0.2512, 0.255], ["Ag", "1g", 0, 0.5, 0.5]], "relaxed_in": "r²SCAN", "starting_structure": "a calculated one from the Alexandria database"}, "values": {"filled_shells": {"Cu 3d": {"electrons_per_atom": 9.8, "centre_eV": -2.98, "lower_mark_eV": -4.4, "upper_mark_eV": -1.9}, "Ag 4d": {"electrons_per_atom": 9.9, "centre_eV": -4.55, "lower_mark_eV": -5.5, "upper_mark_eV": -2.9}}, "states_at_the_fermi_level_per_eV_per_atom": 0.29, "mean_states_per_eV_per_atom_in_ranges_from_the_fermi_level": {"−1.5 to 0 eV": 0.32, "−0.3 to 0 eV": 0.31, "0 to 0.3 eV": 0.26, "0 to 1.5 eV": 0.33}, "shares_at_the_fermi_level_percent": {"Cu 3d": 26, "Ca 3d": 8, "Ag 4d": 1, "the rest": 66}, "states_at_the_fermi_level_per_eV_per_atom_of_its_element": {"Ca 3d": 0.26, "Cu 3d": 0.088, "Ag 4d": 0.025}}, "ground_state": {"method": "r²SCAN", "program": "our DFT code", "energy_above_hull_meV_per_atom": 71, "magnetic_order": "none"}, "notes_on_the_results": {"notes": ["Within 1.5 eV of the Fermi level the density of states, per eV and atom and averaged over about 0.1 eV, is highest (0.97) at the lower end of that range. Within 1.5 eV of the Fermi level it is lowest (0.26) at +0.15 eV.", "The rest of the states lies in shells that aren't named, such as most elements' outer s, or in no orbital, as between the atoms. At the Fermi level it is so large that the named shells are a poor description. Most metals' empty p shells aren't projected on, so their neighbours' counts and shares take in part of that weight."]}, "run_times": {"this_property": ["Our DFT code, r²SCAN single point with density of states, 2 runs (12 atoms, 252 k-points, 1,792-point k-mesh for the density of states): 45 to 53 s each on 16 vCPUs (Intel Xeon).", "Of these, the runs added for the analysis of the shells (methods run: r²SCAN) used 14 vCPU-minutes.", "Of these, the runs added for the analysis of the Fermi level (methods run: r²SCAN) used 12 vCPU-minutes.", "A calculation may also rest on runs that weren't added for it."]}}